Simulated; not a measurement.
{"formula": "LaIrAl5", "space_group": "P4/mmm", "property": "Mössbauer parameters", "of": {"nucleus": "193Ir"}, "method": {"name": "r²SCAN", "program": "dft", "known_error": "These runs use's own PAW data, which differ from the ground state's."}, "notes": ["Spin–orbit coupling is left out, which can move the gradients at and beside Ir. In our tests it moved some heavy elements' by next to nothing, and Bi's in Bi₂Se₃ by over half."], "values": {"sites": {"Ir": {"isomer_shift_mm_per_s": 0.6, "quadrupole_splitting_mm_per_s": 0.1, "Vzz_1e21_V_per_m2": 0.65, "asymmetry": 0, "Vzz_axis": "along c"}}}, "structure": {"cell": {"a": 4.365, "c": 7.111}, "sites": [["La", "1a", 0, 0, 0], ["Ir", "1b", 0, 0, 0.5], ["Al", "1c", 0.5, 0.5, 0], ["Al", "4i", 0, 0.5, 0.3132]], "relaxed_in": "r²SCAN", "starting_structure": "a calculated one from the Alexandria database"}, "ground_state": {"method": "r²SCAN", "program": "dft", "energy_above_hull_meV_per_atom": 73, "magnetic_order": "none"}, "notes_on_the_results": {"notes": ["The parameters are for atoms at rest. Velocities are for the γ ray of 73 keV. The splitting has the sign of eQVzz, for the ground level's tabulated quadrupole moment Q of +751 mb (Stone, IAEA, INDC(NDS)-0833, 2021).", "At Ir, a coarser mesh of k-points changes the quadrupole splitting by 0.01 mm/s.", "By Löwdin's projections in the DFT code, Ir's d orbitals hold 8.18 electrons, and dxy + dx²−y² − (dxz + dyz)/2 − dz² is −0.04, with z along the axis of Vzz. These counts move charge from anions to cations, so they compare only between sites with like neighbours, and to about 0.03 electron. A positive imbalance makes Vzz more positive, but uneven p orbitals, which aren't counted, often outweigh it.", "The isomer shift is against Ir metal, from the density at the nucleus by a straight line that is fitted to the measured shifts of 7 sites. So few sites make the known error itself unsure, and five of them are complex ions, which we calculated in salts of our own choice."]}, "run_times": {"this_property": ["r²SCAN single point with electric field gradients (7 atoms, 2,704 k-points): 39 s on 4 vCPUs (Intel Xeon).", "r²SCAN single point with electric field gradients on a coarser k-mesh as a check (7 atoms, 1,440 k-points): 32 s on 4 vCPUs (Intel Xeon).", "r²SCAN single point (7 atoms, 640 k-points): 9 s on 4 vCPUs (AMD EPYC).", "Together these used 5.3 vCPU-minutes."]}}